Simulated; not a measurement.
{"formula": "Y2BiSbO8", "space_group": "Cmmm", "property": "refractive index and optical absorption", "method": {"name": "r²SCAN by independent particles, moved to HSE06's gap, without excitons, local fields, phonons or spin–orbit coupling", "program": "dft", "known_error": "In our tests on 54 crystals with direct gaps over 1.2 eV, it missed the refractive index measured below the gap by 3% on average, while Abbe numbers were about a quarter too high, and absorption near the edge was often only half the measured."}, "notes": ["The onsets share the error of HSE06's gap. In our tests on 31 oxides and halides of Zn, Cd, Ga, In, Ge, Sn or Sb, HSE06's gap was nearly always narrower than the measured one, by 0.55 eV on average."], "caution": "Some of these results are doubtful; see the notes after them.", "structure": {"cell": {"a": 6.912, "b": 7.223, "c": 6.652}, "sites": [["Y", "4k", 0, 0, 0.2558], ["Bi", "2b", 0.5, 0, 0], ["Sb", "2c", 0.5, 0, 0.5], ["O", "4g", 0.206, 0, 0], ["O", "4h", 0.2182, 0, 0.5], ["O", "8n", 0, 0.3181, 0.2629]], "relaxed_in": "r²SCAN", "starting_structure": "a calculated one from the Alexandria database"}, "values": {"refractive_index_at_long_wavelengths": 2.03, "electronic_permittivity": 4.12, "refractive_index_at_589_nm": 2.12, "refractive_index_at_589_nm_by_polarisation": {"along a": 2.17, "along b": 2.02, "along c": 2.17}, "birefringence_at_long_wavelengths": 0.158, "birefringence_at_589_nm": 0.145, "abbe_number": null, "onset_of_direct_absorption_at_1_per_μm_eV": 2.64, "onset_above_band_gap_eV": 0.71, "onset_of_direct_absorption_at_10_per_μm_eV": 3.51, "direct_absorption_at_589_nm_per_μm": 0.023, "efficiency_of_an_ideal_solar_cell_0.5_μm_thick_by_direct_absorption_percent": 7.6}, "ground_state": {"method": "r²SCAN", "program": "dft", "energy_above_hull_meV_per_atom": 83, "magnetic_order": "none"}, "notes_on_the_results": {"notes": ["Every transition is moved up by 1.02 eV, which makes the least direct gap 1.94 eV, as in HSE06. That is also its band gap.", "The transition across r²SCAN's least direct gap, at Γ, is forbidden or nearly so: its Kane energy 2|p|²/m is under 0.01 eV. The first transition at that point whose mean Kane energy is 1 eV or more lies 0.83 eV higher.", "Direct absorption that is under 1 per μm, but can still matter in a thick piece, begins at the least direct gap of 1.94 eV.", "Some polarisation reaches 1 per μm at 2.60 eV, and at 2.77 eV all of them do, a spread of 0.17 eV. By axis, it is first reached at 2.77 eV along a, 2.60 eV along b and 2.77 eV along c.", "Up to 9 eV, the mean ε₂, smoothed by 0.1 eV, has peaks of 2.8 at 4.7 eV, 3.5 at 6.9 eV and 4.0 at 8.0 eV.", "Light of 589 nm lies above the direct gap, so the index there is the real part of a complex one, which we haven't tested and which can change fast with the wavelength. The mean index rises by 0.1122 from 656 to 486 nm, for an Abbe number of 10.0, which doesn't count, since the crystal absorbs at or near those wavelengths.", "Sunlight (AM1.5G) offers 16.1 mA/cm² above the band gap of 1.94 eV, of which a film 500 nm thick on a mirror, with no reflection at its front, absorbs 5.1. With only the radiative loss of a perfect absorber with that gap, a film's efficiency would be 7.6%. That is as uncertain as the absorption near the edge.", "The shift exceeds the gap that it corrects, so the strength of the absorption near the edge is uncertain. If p, d or f levels of Bi and Sb form a band edge, spin–orbit coupling mixes them, which can brighten a weak or forbidden transition, though not one that parity forbids, and can shrink the spread between polarisations.", "The remaining notes are on the crystal's structure and ground state.", "At its size, the gap in r²SCAN is typically 20 to 40% too narrow, by our tests, and can be under half the real one."]}, "run_times": {"this_property": ["HSE06 single point with band energies (12 atoms, 108 k-points, bands at 3 k-points): 23 s on 16 vCPUs (AMD EPYC).", "r²SCAN single point with independent-particle optics (12 atoms, 192 k-points, 48-point k-mesh for the optics, 97 bands, k·p interpolation between the k-points): 48 s on 4 vCPUs (AMD EPYC).", "r²SCAN single point with independent-particle optics (12 atoms, 192 k-points, 1 k-point for the optics, 26 empty bands): 16 s on 4 vCPUs (AMD EPYC).", "Together these used 10 vCPU-minutes."]}}